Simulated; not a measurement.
{"material": "amorphous La₀.₈Sm₀.₂O₁.₅ on 4H-SiC", "family": "amorphous insulators on GaN and silicon carbide", "design": {"channel": "4H-SiC", "host": "La", "guest": "Sm", "share": 0.2, "nitrogen": 0}, "what": "one cell of amorphous La₀.₈Sm₀.₂O₁.₅", "formula": "La29Sm7O54", "method": "Quenched from the melt with the learned potential PET-MAD, which also gave the vibrations, and relaxed with its cell in r²SCAN (our DFT code). The gap with vibrations is from one snapshot, so its difference from the gap at rest is noisy. A gap is at Γ. It passes over one filled level for every 20 anions, and up to as many empty ones that are spread over fewer than ten atoms. The optical permittivity is from r²SCAN in VASP.", "check_against_measurements": {"summary": "Barriers for holes were compared with 18 photoemission values from three groups, mostly of simple oxides on GaN. A change of insulator within one group's values was 0.63 eV off, against 1.03 eV for predicting no change, but among the metal oxides alone it was hardly better than predicting no change. Barriers for electrons failed the same check (1.6 eV off, no better than no change), and oxynitrides, the interface's own dipole and the other properties are unchecked.", "properties": {"barrier for holes": {"bar": "missed, with an error in a change of 0.63 eV, where 0.5 was allowed and predicting no change gives 1.03", "least_change_taken_as_resolved": "0.65 eV"}}, "failed": {"barrier for electrons": "an error in a change of 1.63 eV, against a bar of 0.50 and 1.60 for predicting no change"}}, "known_limit": "Against 12 measured cases on GaN and SiC, ten of this method's conduction edges were within about 0.8 eV, as often high as low. MgO's was about 3 eV too low, and that of an oxide of Al and Ti 1.5 eV too high. So a change in the barrier for electrons between insulators was no better than predicting none. Where our DFT code holds a lanthanide's 4f shell in the core, it uses pslibrary's PAW files with an added f projector. That projector was set by agreement with VASP, so a repeat in VASP isn't wholly independent.", "caveats": ["The learned potential treated Sm as Y. DFT has Sm with its 4f shell in the core, so the edges leave out any 4f levels.", "By our own rule, a cell is partly crystallised if its cations' strongest Bragg peak is over half a perfect crystal's. Glassy ones have 0.15 to 0.4 of it, and some lie between.", "The hybrid's gaps of these glasses can miss those of real films by about 2 eV either way. Silica's is 9.9 eV against a measured 8.9 (Afanas'ev and Stesmans, 2000), and MgO's barriers on GaN are 2.3 eV for holes and 0.1 for electrons, against a measured 1.2 and 2.8 (Supardan and colleagues, 2019)."], "quench_ps": 13.8, "partly_crystallised": true, "density_g_cm3": 6.56, "optical_permittivity_zz": 4.346, "gap_ev": {"r2scan": 3.95, "hse06": 4.934, "dielectric_dependent_pbe0": 5.495, "dielectric_dependent_pbe0_with_vibrations": 5.313}, "cations": {"La": {"anions_around": 6.379, "median_bond_angstrom": 2.445}, "Sm": {"anions_around": 6.143, "median_bond_angstrom": 2.348}}, "largest_force_left_ev_angstrom": 0.051, "structure_from_learned_potential": {"lattice_angstrom": [[11.328, 0.0, 0.0], [0.0, 11.328, 0.0], [0.0, 0.0, 11.328]], "sites_fractional": [["O", 0.2797, 0.0665, 0.5418], ["La", 0.509, 0.3651, 0.492], ["O", 0.725, 0.7547, 0.6855], ["O", 0.9224, 0.3421, 0.9988], ["La", 0.2507, 0.8312, 0.2174], ["Sm", 0.7612, 0.8728, 0.9418], ["O", 0.418, 0.9841, 0.2105], ["O", 0.9538, 0.7705, 0.5482], ["La", 0.4448, 0.9759, 0.9742], ["Sm", 0.6729, 0.5672, 0.2941], ["La", 0.2564, 0.4653, 0.6849], ["La", 0.5986, 0.9317, 0.6892], ["O", 0.8066, 0.8813, 0.3029], ["O", 0.7451, 0.445, 0.1649], ["La", 0.0863, 0.6234, 0.44], ["La", 0.7663, 0.1565, 0.4451], ["O", 0.1229, 0.7301, 0.8279], ["La", 0.8154, 0.1519, 0.0024], ["O", 0.1181, 0.4248, 0.3827], ["O", 0.2994, 0.9341, 0.8315], ["O", 0.153, 0.2779, 0.6463], ["O", 0.8241, 0.6957, 0.9969], ["La", 0.5696, 0.6158, 0.7215], ["O", 0.7383, 0.0594, 0.8198], ["O", 0.7118, 0.3596, 0.407], ["La", 0.119, 0.9216, 0.504], ["La", 0.9113, 0.0495, 0.6947], ["O", 0.656, 0.6266, 0.479], ["O", 0.3627, 0.5358, 0.0705], ["Sm", 0.6243, 0.9203, 0.2374], ["O", 0.9788, 0.0928, 0.4566], ["La", 0.8015, 0.4729, 0.5521], ["La", 0.4317, 0.3941, 0.938], ["O", 0.5941, 0.7199, 0.1974], ["La", 0.4475, 0.0574, 0.4273], ["O", 0.6139, 0.1167, 0.3089], ["O", 0.6552, 0.9933, 0.0616], ["La", 0.7742, 0.4914, 0.9657], ["O", 0.5593, 0.88, 0.43], ["O", 0.3473, 0.7917, 0.0396], ["O", 0.8534, 0.1904, 0.2201], ["O", 0.8414, 0.5034, 0.769], ["Sm", 0.7716, 0.8019, 0.4861], ["La", 0.6202, 0.2343, 0.7538], ["O", 0.0434, 0.5224, 0.629], ["O", 0.1373, 0.2673, 0.1995], ["O", 0.4856, 0.0805, 0.7949], ["O", 0.05, 0.5445, 0.1339], ["O", 0.2353, 0.753, 0.545], ["La", 0.1163, 0.2676, 0.9981], ["O", 0.5098, 0.4559, 0.2989], ["La", 0.9358, 0.697, 0.7394], ["La", 0.9367, 0.7219, 0.1739], ["O", 0.0651, 0.8048, 0.3211], ["O", 0.2825, 0.6458, 0.3162], ["O", 0.5784, 0.5399, 0.9203], ["O", 0.1809, 0.0264, 0.3062], ["O", 0.2332, 0.092, 0.0126], ["O", 0.104, 0.7945, 0.0783], ["La", 0.3021, 0.4468, 0.2503], ["La", 0.9472, 0.3952, 0.2313], ["O", 0.9138, 0.8838, 0.822], ["O", 0.5711, 0.8183, 0.8955], ["La", 0.6065, 0.2861, 0.191], ["La", 0.1493, 0.2279, 0.4453], ["La", 0.4353, 0.703, 0.4531], ["La", 0.0926, 0.9338, 0.9188], ["O", 0.5722, 0.1651, 0.558], ["La", 0.9687, 0.0169, 0.2519], ["O", 0.7607, 0.9796, 0.5651], ["O", 0.466, 0.7791, 0.6457], ["O", 0.356, 0.6038, 0.8122], ["La", 0.9847, 0.353, 0.7548], ["O", 0.6293, 0.4243, 0.6492], ["O", 0.9966, 0.1528, 0.8668], ["Sm", 0.2907, 0.7741, 0.7334], ["O", 0.351, 0.2494, 0.3672], ["O", 0.8777, 0.5794, 0.3448], ["O", 0.1821, 0.4205, 0.8816], ["O", 0.9135, 0.9714, 0.058], ["La", 0.1893, 0.6188, 0.9856], ["O", 0.4076, 0.5293, 0.5576], ["La", 0.2818, 0.1206, 0.733], ["O", 0.6429, 0.2913, 0.9678], ["O", 0.841, 0.2635, 0.635], ["Sm", 0.4995, 0.6816, 0.0301], ["O", 0.4068, 0.2856, 0.1141], ["O", 0.4025, 0.319, 0.7438], ["Sm", 0.2948, 0.1411, 0.1916], ["O", 0.1073, 0.9827, 0.6974]]}, "structure_after_r2scan": {"lattice_angstrom": [[10.942, -0.165, -0.032], [-0.165, 11.315, 0.099], [-0.032, 0.099, 12.157]], "sites_fractional": [["O", 0.2612, 0.0655, 0.5447], ["La", 0.5186, 0.3783, 0.4907], ["O", 0.7272, 0.7356, 0.667], ["O", 0.913, 0.3149, 0.9413], ["La", 0.2692, 0.8178, 0.2157], ["Sm", 0.7661, 0.8766, 0.9699], ["O", 0.4123, 0.983, 0.2464], ["O", 0.9429, 0.7335, 0.5219], ["La", 0.4405, 0.9889, 0.959], ["Sm", 0.6729, 0.5874, 0.2693], ["La", 0.2651, 0.4631, 0.6986], ["La", 0.6101, 0.9216, 0.7094], ["O", 0.8147, 0.8816, 0.2994], ["O", 0.7351, 0.439, 0.1586], ["La", 0.1036, 0.6122, 0.4382], ["La", 0.7722, 0.1627, 0.4742], ["O", 0.1198, 0.7236, 0.8396], ["La", 0.7775, 0.1635, 0.0055], ["O", 0.1231, 0.4194, 0.3602], ["O", 0.2842, 0.9425, 0.8227], ["O", 0.1637, 0.2859, 0.6345], ["O", 0.752, 0.701, 0.0702], ["La", 0.5655, 0.6098, 0.7308], ["O", 0.7458, 0.061, 0.8358], ["O", 0.7327, 0.3632, 0.4138], ["La", 0.0989, 0.9134, 0.481], ["La", 0.9227, 0.0424, 0.723], ["O", 0.6595, 0.6294, 0.4525], ["O", 0.3589, 0.5445, 0.0709], ["Sm", 0.6139, 0.9271, 0.245], ["O", 0.9763, 0.111, 0.4347], ["La", 0.8091, 0.5089, 0.5323], ["La", 0.4382, 0.3922, 0.9511], ["O", 0.5424, 0.7336, 0.2182], ["La", 0.4448, 0.0574, 0.4436], ["O", 0.622, 0.1162, 0.3346], ["O", 0.6366, 0.0011, 0.0691], ["La", 0.7907, 0.4969, 0.9745], ["O", 0.5624, 0.8825, 0.4365], ["O", 0.3569, 0.8157, 0.0343], ["O", 0.8303, 0.2048, 0.1998], ["O", 0.8623, 0.5267, 0.7958], ["Sm", 0.7619, 0.8145, 0.4807], ["La", 0.6229, 0.2428, 0.7472], ["O", 0.0487, 0.5238, 0.6249], ["O", 0.1078, 0.2401, 0.185], ["O", 0.4888, 0.0761, 0.7804], ["O", 0.9998, 0.531, 0.0953], ["O", 0.2397, 0.7624, 0.5275], ["La", 0.1084, 0.2442, 0.9889], ["O", 0.518, 0.4561, 0.3047], ["La", 0.945, 0.7123, 0.7187], ["La", 0.9415, 0.7206, 0.1898], ["O", 0.0836, 0.7797, 0.3191], ["O", 0.294, 0.6354, 0.3222], ["O", 0.5859, 0.5453, 0.9209], ["O", 0.1676, 0.0158, 0.3032], ["O", 0.2497, 0.0811, 0.0243], ["O", 0.1065, 0.7788, 0.0831], ["La", 0.3156, 0.4496, 0.2456], ["La", 0.9445, 0.3913, 0.2331], ["O", 0.9081, 0.868, 0.8438], ["O", 0.5819, 0.8281, 0.8892], ["La", 0.6116, 0.2824, 0.2224], ["La", 0.1541, 0.2326, 0.4515], ["La", 0.4396, 0.7059, 0.4604], ["La", 0.1062, 0.9184, 0.934], ["O", 0.5643, 0.1838, 0.5602], ["La", 0.965, 0.0489, 0.2386], ["O", 0.7755, 0.982, 0.5848], ["O", 0.4672, 0.7816, 0.6502], ["O", 0.3511, 0.6114, 0.8079], ["La", 0.9797, 0.364, 0.7496], ["O", 0.6458, 0.4399, 0.6383], ["O", 0.0814, 0.1329, 0.8298], ["Sm", 0.2714, 0.7853, 0.7172], ["O", 0.3568, 0.2477, 0.3681], ["O", 0.8898, 0.571, 0.3284], ["O", 0.1842, 0.4067, 0.8883], ["O", 0.9284, 0.0052, 0.0494], ["La", 0.1768, 0.6029, 0.9775], ["O", 0.4065, 0.5283, 0.5652], ["La", 0.2788, 0.1301, 0.7259], ["O", 0.6289, 0.2942, 0.9441], ["O", 0.8413, 0.246, 0.6542], ["Sm", 0.5129, 0.6925, 0.0317], ["O", 0.4151, 0.2938, 0.1263], ["O", 0.4134, 0.3245, 0.7632], ["Sm", 0.2924, 0.138, 0.1997], ["O", 0.0747, 0.9063, 0.6696]]}, "run_times": ["r²SCAN and HSE06 on the channel's crystal in our DFT code (8 atoms): 8 s on 16 vCPUs (Intel Xeon).", "melt, quench and vibrations of the glass with PET-MAD, 6 runs (90 atoms): 1,674 to 1,742 s each on 4 vCPUs (AMD EPYC).", "r²SCAN relaxation of the glass in our DFT code, 6 runs (90 atoms): 443 to 1,576 s each on 16 vCPUs (AMD EPYC, Intel Xeon).", "levels of the glass in our DFT code, once with HSE06 and twice with dielectric-dependent PBE0, 6 runs (90 atoms): 306 to 807 s each on 16 vCPUs (AMD EPYC, Intel Xeon).", "melt and quench of the insulator on the channel with PET-MAD, 10 runs (265 atoms): 685 to 6,556 s each on 16 vCPUs (AMD EPYC, Intel Xeon).", "r²SCAN relaxation of the stack in our DFT code, 10 runs (361 atoms): 287 to 1,884 s each on 16 vCPUs (AMD EPYC, Intel Xeon)."]}